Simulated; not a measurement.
{"formula": "SnO2", "space_group": "Pbcn", "property": "point defect", "of": {"defect": "Co on Sn's site"}, "method": {"name": "r²SCAN supercell at one k-point, searched from several starting structures in PBEsol, relaxed in VASP, given its energies by single points in our DFT code, corrected for its size, and set against HSE06's band edges", "program": "VASP 6.6.1 for the supercells' structures, with our DFT code for their energies, our DFT code for the band edges and the permittivity, and pydefect 0.10.1 for the correction", "known_error": "Twenty-nine levels of Ti to Cu, nearly all in tetrahedral semiconductors, were 0.2 eV from measured ones on average, but both in gaps of over 3.5 eV were 0.8 too high; formation energies were 0.5 eV off for Schottky and Frenkel pairs, nearly all in halides, and a like calculation of neutral oxygen vacancies was 0.8 eV off. All those tests but the oxygen vacancies' had VASP's energies for the supercells, and not our DFT code's. The cells weren't relaxed again in our DFT code, which would usually change the energies only slightly. A capture's relaxation and emission peak are more sensitive to that."}, "notes": ["Charges from +3 to −3 were calculated, in a supercell of 96 atoms whose images lie 11.1 Å apart. There, at one mean-value k-point, away from Γ, VASP relaxed 33 defect structures with PBEsol, and then, with r²SCAN, the best at each charge that the defect held. A relaxation stops, often at its first step in the second functional, once it is predicted to gain under 4 meV more in the first or 8 meV in the second, and that gain is counted. One that runs out of steps may have up to 50 meV left. The size correction (after Kumagai and Oba) uses a static permittivity of 11.4 to 12.0 by axis.", "The remaining notes are on the crystal's structure and ground state.", "The gap of an oxide of Zn, Cd, In or tetravalent Sn in r²SCAN is often half the real one."], "caution": "Some of these results are doubtful; see the notes after them.", "structure": {"cell": {"a": 4.731, "b": 5.745, "c": 5.239}, "sites": [["Sn", "4c", 0, 0.1651, 0.25], ["O", "8d", 0.2298, 0.1077, 0.5789]], "relaxed_in": "r²SCAN", "starting_structure": "a calculated one from the Open Quantum Materials Database"}, "values": {"host_band_gap_eV": 3.13, "stable_charges": [2, 1, 0, -1], "further_charges_may_be_stable": true, "transition_levels": [{"charges": "+2/+1", "above_valence_band_eV": 0.8, "below_conduction_band_eV": 2.33}, {"charges": "+1/0", "above_valence_band_eV": 1.31, "below_conduction_band_eV": 1.82}, {"charges": "0/-1", "above_valence_band_eV": 2.29, "below_conduction_band_eV": 0.84}], "formation_energy_with_fermi_level_at_valence_band_top_eV": {"+2": -0.1, "+1": 0.7, "0": 2.01, "-1": 4.3, "-2": 7.91}, "formation_energy_with_fermi_level_in_mid_gap_eV": 2.01, "growth_for_these_energies": {"favours_the_defect": "most", "chemical_potentials_from_elements_at_0_K_eV": {"Co": -1.72, "Sn": -3.36}, "in_equilibrium_with": ["O₂ gas at 1000 K and 1 bar", "solid Co₃O₄ from the Materials Project"]}, "unpaired_electrons": {"+2": 3, "+1": 2, "0": 1, "-1": null}, "capture_of_a_carrier": {"charge_before": 1, "captures": "electron", "zero_phonon_line_eV": 1.82, "relaxation_energy_eV": 0.56, "mean_phonon_energy_meV": 64, "huang_rhys_factor": 8.7, "classical_barrier_to_nonradiative_capture_eV": 0.72, "emission_peak_if_radiative_eV": 1.27, "emission_width_at_300_K_eV": 0.48}}, "ground_state": {"method": "r²SCAN", "program": "our DFT code", "energy_above_hull_meV_per_atom": 17, "magnetic_order": "none"}, "notes_on_the_results": {"notes": ["Aligned by the mean electrostatic potential, HSE06's valence-band top lies 0.89 eV below r²SCAN's, and its conduction-band bottom 0.14 eV above r²SCAN's, whose gap is 2.10 eV with the supercell's settings. These values leave out spin–orbit coupling, which hardly changes the ground state's gap. Unless it is said below, a deep level stays put while those edges move, so its depth changes by that edge's shift.", "The formation energies and levels are from single points in our DFT code with r²SCAN, at the same k-point, on the structures that VASP relaxed: the perfect cell's and the defect's at charges of +3, +2, +1, 0, −1 and −2. The elements' energies are our DFT code's too, as the chemical potentials are. The structures, the spins, the orbitals that decide which states count and the relaxation that follows a capture are VASP's. So are r²SCAN's own gap and band edges above, and the energy by which the perfect crystal traps a carrier, which therefore compares only roughly with the energies here.", "At a charge of −1, it has 6 O at 1.93 to 2.00 Å, where Sn had 6 O at 2.04 to 2.11 Å. At a charge of 0, with one unpaired electron and 81% of the atoms' spin on one Co, it has 6 O at 1.92 Å, where Sn had 6 O at 2.04 to 2.11 Å. At a charge of +1, with two unpaired electrons and 54% of the atoms' spin on one Co, it has 6 O at 1.87 to 1.92 Å, where Sn had 6 O at 2.04 to 2.11 Å. At a charge of +2, with three unpaired electrons and 41% of the atoms' spin on one Co, it has 6 O at 1.85 to 1.91 Å, where Sn had 6 O at 2.04 to 2.11 Å.", "At a charge of +1 the defect can capture an electron from the conduction-band bottom, which frees 1.82 eV. The atoms then move, by 1.3 amu^½ Å in mass-weighted distance, and give 0.56 eV to phonons, so the emission peaks at 1.27 eV. Of that relaxation, 0.27 eV is the correction for the cell's size, mostly for the ions' polarisation beyond it. The motion and its forces are only those within the cell. By the forces that set off that motion, the phonons' mean energy is 64 meV, and so the Huang–Rhys factor is 8.7. That makes the band 0.45 eV wide at half its height in the cold, and 0.48 eV at 300 K. The two states' parabolas cross 0.72 eV up, which is the classical barrier to capture without light. Any error in HSE06's gap passes into these energies. Stiff modes rule the phonons' mean energy, so the Huang–Rhys factor is a lower bound. This isn't the light of a transition within Co's own d or f shells, which wasn't calculated. In our tests in GaN, this method's emission peaks were 0.15 to 0.9 eV too low.", "Where Co has a partly filled d or f shell, its levels are less sure, since r²SCAN misplaces such a shell. The spin isn't settled, since with four unpaired electrons the charge of −1 lies only about 0.04 eV higher than with none. At a charge of +3 a state with two unpaired electrons lay lowest in PBEsol, but had some of its charge in a band. So the one that was kept, with no unpaired electrons, may be an excited state, and that charge more stable than it seems. At a charge of −2 a state with one unpaired electron lay lowest in PBEsol, but had some of its charge in a band. So the one that was kept, with three unpaired electrons, may be an excited state, and that charge more stable than it seems.", "These numbers aren't settled, and are only for information. With the Fermi level at the valence-band top, the formation energy came out at 0.39 eV at a charge of +3.", "O₂ is taken as no richer than at 1000 K and 1 bar, and all else is at 0 K. With the Fermi level less than 0.05 eV above the valence-band top its energy is below zero, so it would form until it had pushed the Fermi level back.", "The level (+2/+1) lies inside r²SCAN's own valence band, and would leave the gap if it moved with that edge to HSE06's. By this method, the last hole at a charge of +2 is bound hardly more deeply, if at all, than one that traps itself in the perfect crystal, which gains 0.66 eV with its self-interaction avoided. So it may belong or pass to the host, and that charge may not be stable. Only the nearest neighbours are listed, so longer bonds may be left out. HSE06 often makes so wide a gap too narrow, by a few tenths of an eV or, in the widest, by over 2 eV, so levels may lie further from one edge or both than is given, and one just inside the true gap may be missed. The edges' error also passes into the formation energies of charged states, and of those with a shallow or localised carrier.", "The remaining notes are on the crystal's structure and ground state.", "The crystal lies 17 meV per atom above another structure of this formula, one from the Materials Project in space group P4_2/mnm."]}, "run_times": {"this_property": ["Our DFT code, r²SCAN single point, 8 runs: from 7 s (12 atoms, 72 k-points) to 3.5 min (96 atoms, 1 k-point, spin-polarised, charged cell) on 4 vCPUs (Intel Xeon), summing to 15 min.", "Our DFT code, HSE06 single point with band energies (12 atoms, 64 k-points, bands at 2 k-points): 21 s on 16 vCPUs (Intel Xeon 6975P-C).", "Our DFT code, r²SCAN single point with band energies (12 atoms, 128 k-points, bands at 4 k-points): 5 s on 4 vCPUs (AMD EPYC).", "Our DFT code, r²SCAN DFPT Γ-point phonons, permittivity and Born charges with their ground state (12 atoms, 120 k-points, further k-points of its own for the field's response): 2.6 min on 4 vCPUs (Intel Xeon 6975P-C).", "pydefect, finite-size charge corrections, 42 runs: 2 to 4 s each on 4 vCPUs, summing to 91 s.", "Its runs, timed or not, include those on the perfect crystal, and any on an element, but not those behind its hull of competing phases."]}}